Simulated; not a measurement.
{"formula": "CrRu3", "space_group": "Imm2", "property": "orbital make-up of the electronic states", "method": {"name": "r²SCAN, with Löwdin's projections of the states", "program": "our DFT code", "known_error": "In our tests on 61 crystals, our DFT code and VASP agreed within 0.05 eV on a centre and 1 point on a share nine times in ten, but another choice of orbitals often changes a share by 10 to 60% of itself, and typically moves a centre by 0.1 eV, or by 0.3 for an early metal's d and 0.7 for a metal's p."}, "notes": ["Our DFT code projects the states on free atoms' orbitals, made orthogonal by Löwdin's method, and our own script averages over energy, so counts and shares are approximate.", "A shell's centre is the mean energy of the middle 80% of its filled states, over all its element's atoms, and its marks are the means around their 10% and 90% points. Its count includes its share of the bonds, so a formally empty shell has one too.", "Energies are from the Fermi level, and states are counted down to −12 eV, or −17 for Cr 3d. A shell may have gaps between its marks, so its centre is a mean and needn't be a level. Weight in a distant band can pull a mark far out, and the centre too.", "Densities of states are of both spins, and are converged to about 5%, except beside narrow peaks and in dips. Those at the Fermi level are averaged over about 0.1 eV, so beside a steep edge they take in its tail.", "The rest of the states lies in shells that aren't named, such as most elements' outer s, or in no orbital, as between the atoms. Most metals' empty p shells aren't projected on, so their neighbours' counts and shares take in part of that weight.", "The remaining notes are on the crystal's structure and ground state.", "r²SCAN puts the magnetic metals Cr, Fe and Co too low in energy beside many of their compounds, so one that has been made can seem unstable, most of all where that element is among its competing phases.", "r²SCAN can give a metal moments that are too large, or that the real one lacks, and can choose the wrong order."], "caution": "The crystal's structure or ground state is in some doubt; see the notes after the results.", "values": {"filled_shells": {"Cr 3d": {"electrons_per_atom": 4.9, "centre_eV": -2.16, "lower_mark_eV": -4.7, "upper_mark_eV": -0.5}, "Ru 4d": {"electrons_per_atom": 7.2, "centre_eV": -3.02, "lower_mark_eV": -5.3, "upper_mark_eV": -0.8}}, "states_at_the_fermi_level_per_eV_per_atom": 0.8, "mean_states_per_eV_per_atom_in_ranges_from_the_fermi_level": {"−1.5 to 0 eV": 1.23, "−0.3 to 0 eV": 0.92, "0 to 0.3 eV": 0.82, "0 to 1.5 eV": 0.88}, "shares_at_the_fermi_level_percent": {"Ru 4d": 66, "Cr 3d": 25, "the rest": 9}, "states_at_the_fermi_level_per_eV_per_atom_of_its_element": {"Cr 3d": 0.8, "Ru 4d": 0.7}}, "structure": {"cell": {"a": 2.692, "b": 8.535, "c": 4.657}, "sites": [["Cr", "2a", 0, 0, 0], ["Ru", "2b", 0, 0.5, 0.0025], ["Ru", "4d", 0, 0.2486, 0.6722]], "relaxed_in": "r²SCAN", "starting_structure": "a calculated one from the Alexandria database"}, "ground_state": {"method": "r²SCAN", "program": "our DFT code", "energy_above_hull_meV_per_atom": 39, "magnetic_order": "antiferromagnetic"}, "notes_on_the_results": {"notes": ["Within 1.5 eV of the Fermi level the density of states, per eV and atom and averaged over about 0.1 eV, is highest (1.62) at the lower end of that range. Within 1.5 eV of the Fermi level it is lowest (0.69) at +0.50 eV.", "The remaining notes are on the crystal's structure and ground state.", "In its magnetic order, a distortion strains the crystal by up to 0.4% and shifts atoms by up to 0.04 Å, which is averaged out in the structure that is given."]}, "run_times": {"this_property": ["Our DFT code, r²SCAN single point with density of states (8 atoms, 648 k-points, 3,584-point k-mesh for the density of states, spin-polarised): 97 s on 16 vCPUs (AMD EPYC)."]}}